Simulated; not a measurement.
{"formula": "AuC3NH5Cl", "space_group": "P2_1/m", "property": "effective masses", "method": {"name": "r²SCAN+rVV10 without spin–orbit coupling or phonons, as the bare bands' conductivity masses, averaged over each edge's carriers at 300 K", "program": "The DFT code and BoltzTraP2 26.3.1", "known_error": "We have no test on crystals of molecules, whose masses depend strongly on the functional, and whose real carriers often hop as small polarons."}, "notes": ["A carrier's mass is the harmonic mean over directions.", "The distance to the next band is the least at one k-point, among the states within 0.1 eV of the edge.", "Spin–orbit coupling on its heavy atoms can change the masses markedly.", "Values are capped at 50 mₑ. A heavier mass is only rough, and the interpolation's noise can make it far too light.", "Coordinates of k are in the reciprocal axes of the conventional cell.", "The remaining notes are on the crystal's structure and ground state.", "A measured crystal that otherwise matches it is reported with a distortion to a lower symmetry, which the calculated one lacks.", "In a crystal of molecules, the gap in r²SCAN+rVV10 was typically 35 to 45% narrower than by G₀W₀ in our tests.", "With spin–orbit coupling a gap in r²SCAN+rVV10 is usually too narrow, so it needn't be nearer the real one than the gap without."], "values": {"electron_mass_mₑ": 2.9, "electron_masses_by_direction_mₑ": {"along b": 1.2, "at 2° from a": 5.6, "at 2° from the normal to the ab plane": "over 50"}, "electron_density_of_states_mass_mₑ": 5.0, "effective_density_of_conduction_states_at_300_K_per_cm3": 2.8e+20, "conduction_bottom_at": "Γ", "distance_to_the_next_conduction_band_eV": 0.36, "hole_mass_mₑ": 2.9, "hole_masses_by_direction_mₑ": {"along b": 1.2, "at 4° from a": 5.8, "at 4° from the normal to the ab plane": 44}, "hole_density_of_states_mass_mₑ": 4.6, "effective_density_of_valence_states_at_300_K_per_cm3": 2.4e+20, "valence_top_at": "zone-boundary point k = (0.5, 0, −0.5)", "distance_to_the_next_valence_band_eV": 0.51}, "structure": {"cell": {"a": 4.286, "b": 6.142, "c": 9.934, "beta": 96.21}, "sites": [["N", "2e", 0.0395, 0.25, 0.1948], ["H", "2e", 0.0057, 0.25, 0.5311], ["H", "4f", 0.2597, 0.6053, 0.6881], ["H", "4f", 0.2767, 0.1054, 0.4426], ["Au", "2e", 0.3775, 0.25, 0.9381], ["C", "2e", 0.1288, 0.25, 0.4406], ["C", "2e", 0.166, 0.25, 0.0978], ["C", "2e", 0.8902, 0.25, 0.3156], ["Cl", "2e", 0.6204, 0.25, 0.7446]], "relaxed_in": "r²SCAN+rVV10", "starting_structure": "a measured one from the Crystallography Open Database"}, "ground_state": {"method": "r²SCAN+rVV10", "program": "dft", "energy_above_hull_meV_per_atom": 301, "magnetic_order": "none"}, "notes_on_the_results": {"notes": ["Electrons, whose edge lies at Γ: 1.20 mₑ along b, 5.59 at 2° from a and 98 at 2° from the normal to the ab plane, with a harmonic mean of 2.93. Their density-of-states mass, with all bands and valleys, is 4.98 mₑ. At the edge's own wavevector, the next band lies 0.74 eV higher. Among the states within 0.1 eV of the edge, that vertical distance falls to about 0.36 eV.", "The remaining notes are on the crystal's structure and ground state.", "Its volume ends 8% smaller than in the measured structure from which it began. The calculation leaves out thermal and zero-point expansion.", "The crystal's relaxation began in space group P2_1 with 22 atoms in the primitive cell, and ended within 0.03 Å of the higher symmetry of space group P2_1/m."]}, "run_times": {"this_property": ["r²SCAN+rVV10 single point with band energies, 5 runs (22 atoms, 36 k-points): from 8 s (bands at 74 k-points) to 16 s (bands at 320 k-points) on 16 vCPUs (AMD EPYC), summing to 57 s.", "BoltzTraP2, band interpolation and Boltzmann transport (22 atoms, 4 bands, 585 irreducible k-points): 6 s on 4 vCPUs (AMD EPYC).", "Together these used 16 vCPU-minutes."]}}